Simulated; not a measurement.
{"formula": "Ba2PdAl4Si3", "space_group": "P-4m2", "property": "relaxed structure and formation energy", "method": {"name": "r²SCAN", "program": "dft", "known_error": "On alloys and other crystals with few anions or none in our tests, it missed measured formation enthalpies by 0.05 eV per atom and volumes by 1.5% on average. Its competing phases and elements may have used any of our builds. Put on one zero, their energies agreed within 0.13 meV per atom in nine of ten, but about one magnetic run in fifty ended in another state."}, "notes": ["A learned potential took the relaxation's first steps, and DFT finished it. No distortion of lower symmetry was looked for, except any that an order of spins or orbitals brings, so the crystal may be unstable against one.", "The hull is built from a list of measured and predicted phases of these elements, in the same method. Most of those were relaxed by a learned potential and then loosely by DFT, which in a few left the potential's cell as it was.", "In our tests the cohesive energies of 22 transition metals missed by 0.4 eV per atom on average, and a compound carries its elements' errors in proportion.", "The states at the Fermi level are averaged over about 0.1 eV.", "A label such as Al1 counts that element's sites, in the structure's order.", "The formation energy is relative to bcc Ba, fcc Pd (ferromagnetic in r²SCAN, unlike the real metal; the moments lower that metal by about 10 meV per Pd atom), fcc Al and diamond Si.", "Our list of phases has no other structure of this formula, so none was compared."], "structure": {"cell": {"a": 4.481, "c": 10.694}, "sites": [["Ba", "2g", 0, 0.5, 0.2475], ["Pd", "1a", 0, 0, 0], ["Al", "1c", 0.5, 0.5, 0.5], ["Al", "1d", 0, 0, 0.5], ["Al", "2g", 0, 0.5, 0.8837], ["Si", "1b", 0.5, 0.5, 0], ["Si", "2g", 0, 0.5, 0.6245]], "relaxed_in": "r²SCAN", "before_relaxation": {"source": "a calculated one from the Alexandria database", "space_group": "P-4m2", "cell": {"a": 4.515, "c": 10.632}, "sites": [["Ba", "2g", 0, 0.5, 0.248], ["Pd", "1a", 0, 0, 0], ["Al", "1c", 0.5, 0.5, 0.5], ["Al", "1d", 0, 0, 0.5], ["Al", "2g", 0, 0.5, 0.8829], ["Si", "1b", 0.5, 0.5, 0], ["Si", "2g", 0, 0.5, 0.6259]]}}, "values": {"formation_energy_eV_per_atom": -0.397, "energy_above_hull_meV_per_atom": 117, "cohesive_energy_eV_per_atom": 4.05, "band_gap_eV": 0.0, "states_at_fermi_level_per_eV_per_atom": 0.27, "unenhanced_sommerfeld_coefficient_mJ_per_K2_per_mol_of_atoms": 0.63, "density_g_per_cm3": 4.43, "volume_Å3_per_atom": 21.47, "magnetic_order": "none", "dimensions_of_bonding": 3, "is_polar": false, "nearest_neighbours_Å": {"Al–Si": 2.56, "Pd–Al": 2.56, "Ba–Si": 3.45}, "neighbours": {"Ba": "6 Si (4 at 3.45 and 2 at 3.47 Å), 8 Al (4 at 3.47 and 4 at 3.51 Å) and 2 Pd at 3.47 Å [1 more Si at 4.03 Å]", "Pd": "4 Al at 2.56 Å, 4 Si at 3.17 Å and 4 Ba at 3.47 Å", "Al1 and Al2": "4 Si at 2.61 Å, 4 Al at 3.17 Å and 4 Ba at 3.51 Å", "Al3": "2 Pd at 2.56 Å, 3 Si (2 at 2.56 and 1 at 2.77 Å) and 4 Ba at 3.47 Å", "Si1": "4 Al at 2.56 Å, 4 Pd at 3.17 Å and 4 Ba at 3.47 Å", "Si2": "5 Al (4 at 2.61 and 1 at 2.77 Å) and 4 Ba at 3.45 Å [1 more Ba at 4.03 Å]"}, "lowest_mixture_of_other_formulas": [{"formula": "BaAl2Si2", "space_group": "Pnma", "share_of_atoms": 0.4, "formation_energy_eV_per_atom": -0.369, "structure_is_from": "the Materials Project"}, {"formula": "Pd2Al3", "space_group": "P-3m1", "share_of_atoms": 0.25, "formation_energy_eV_per_atom": -0.804, "structure_is_from": "the Materials Project"}, {"formula": "BaAlSi", "space_group": "P-6m2", "share_of_atoms": 0.21, "formation_energy_eV_per_atom": -0.469, "structure_is_from": "the Materials Project"}, {"formula": "Ba5Al2Si7", "space_group": "C2/m", "share_of_atoms": 0.14, "formation_energy_eV_per_atom": -0.48, "structure_is_by_analogy": true}], "energy_above_that_mixture_meV_per_atom": 117}, "notes_on_the_results": {"notes": ["No moments survive from a start with parallel spins.", "Its electrons could fill whole bands, but these overlap the next by at least 0.75 eV."]}, "run_times": {"relaxation_and_ground_state": ["The learned potential PET-MAD, first guess at the structure, which DFT may not use (10 atoms): 11 s on 4 vCPUs (Intel Xeon).", "r²SCAN single point, 4 runs (10 atoms): from 13 s (144 k-points, light settings) to 27 s (384 k-points) on 4 vCPUs (Intel Xeon), summing to 80 s.", "r²SCAN relaxation (10 atoms, 192 k-points, 5 steps): 6 s on 16 vCPUs (AMD EPYC).", "r²SCAN single point with band energies (10 atoms, 216 k-points, bands at 121 k-points): 8 s on 16 vCPUs (AMD EPYC).", "Together these used 9.8 vCPU-minutes."]}}